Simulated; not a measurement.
{"formula": "SrBi2Ta2O9", "space_group": "Aea2", "property": "piezoelectric response", "method": {"name": "r²SCAN, from the Berry phases and stresses of strained cells, the Born charges and the vibrations at Γ, at 0 K", "program": "dft", "known_error": "In our tests of r²SCAN on three crystals like wurtzite, d₃₃ was 2 to 20% from the measured one, and a soft crystal's coefficients, or those whose electrons' and atoms' parts largely cancel, can be much further off."}, "notes": ["The values leave out spin–orbit coupling."], "values": {"largest_longitudinal_e_C_per_m2": null, "largest_longitudinal_d_pC_per_N": null, "largest_shear_d_pC_per_N": null, "size_of_hydrostatic_d_pC_per_N": null, "largest_longitudinal_g_mV_m_per_N": null, "largest_thickness_coupling_k2_percent": null, "largest_shear_thickness_coupling_k2_percent": null, "largest_clamped_film_e31f_C_per_m2": null, "largest_harvesting_figure_GPa": null, "e_C_per_m2": null, "d_pC_per_N": null}, "structure": {"cell": {"a": 5.554, "b": 25.159, "c": 5.585}, "sites": [["Sr", "4a", 0, 0, 0], ["Bi", "8b", -0.0065, 0.2003, 0.1081], ["Ta", "8b", -0.0004, 0.0833, 0.5016], ["O", "4a", 0, 0, 0.4866], ["O", "8b", -0.0113, 0.158, 0.477], ["O", "8b", 0.2384, 0.076, 0.2304], ["O", "8b", 0.2405, 0.4256, 0.2508], ["O", "8b", 0.2545, 0.2499, 0.8035]], "relaxed_in": "r²SCAN", "starting_structure": "a calculated one from the Open Quantum Materials Database"}, "ground_state": {"method": "r²SCAN", "program": "dft", "energy_above_hull_meV_per_atom": 5, "magnetic_order": "none"}, "notes_on_the_results": {"notes": ["No reliable coefficients were found. A vibration at Γ is imaginary, at 49i cm⁻¹, so in r²SCAN the crystal would distort, unless zero-point motion or heat holds it. The response to a strain is given only at a minimum. That vibration's kinetic energy is 93% O. Moving the atoms along the vibration at 49i cm⁻¹ would lower the space group to Pc.", "The remaining notes are on the crystal's structure and ground state.", "The crystal lies 5 meV per atom above another structure of this formula, a measured one (COD 1525918) in space group Cmc2_1.", "Without spin–orbit coupling, a wide gap in r²SCAN of an oxide of Bi is typically within about 10% of the measured edge of absorption."]}, "run_times": {"this_property": ["r²SCAN DFPT Γ-point phonons, permittivity and Born charges with their ground state (28 atoms, 48 k-points, further k-points of its own for the field's response): 3.2 min on 16 vCPUs (AMD EPYC)."]}}